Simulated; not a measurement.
{"formula": "ScNi", "space_group": "Pnma", "property": "electric field gradients and quadrupole couplings", "method": {"name": "r²SCAN", "program": "our DFT code", "known_error": "In our tests on 74 crystals, 83 quadrupole couplings of various elements lay typically 10% from the measured ones, and within 25% four times in five, though small ones can be far off."}, "notes": ["The gradients are for atoms at rest. Vzz is the tensor's principal value of largest size. A coupling is the size of eQVzz/h, for the isotope's tabulated quadrupole moment Q (Stone, IAEA, INDC(NDS)-0833, 2021).", "The gradient at Ni is less sure than the known error says. In our repeats of gradients over 0.3 × 10²¹ V/m² that passed our other checks, our DFT code's and VASP's sizes differed by over a quarter at 17 of 48 sites of Ni and 12 of 44 of Ir, against 4% of all others."], "caution": "Some of these results are doubtful; see the notes after them.", "structure": {"cell": {"a": 6.309, "b": 4.134, "c": 5}, "sites": [["Sc", "4c", 0.1815, 0.25, 0.1391], ["Ni", "4c", 0.0361, 0.25, 0.6379]], "relaxed_in": "r²SCAN", "starting_structure": "a calculated one from the Alexandria database"}, "values": {"sites": {"Sc": {"Vzz_1e21_V_per_m2": -2.29, "asymmetry": 0.86, "Vzz_axis": "towards a neighbouring Ni", "isotope": "45Sc", "quadrupole_coupling_size_MHz": 12.2, "highest_NQR_line_MHz": 2.41}, "Ni": {"Vzz_1e21_V_per_m2": -4.29, "asymmetry": 0.22, "isotope": "61Ni", "quadrupole_coupling_size_MHz": 16.8, "highest_NQR_line_MHz": 8.47}}}, "ground_state": {"method": "r²SCAN", "program": "our DFT code", "energy_above_hull_meV_per_atom": 20, "magnetic_order": "none"}, "notes_on_the_results": {"notes": ["At Ni, a coarser mesh of k-points may change the gradient by up to a quarter, or by 0.04 × 10²¹ V/m² where it is small.", "Where the asymmetry is near 1, Vzz's sign and axis say little.", "The remaining notes are on the crystal's structure and ground state.", "The crystal lies 20 meV per atom above another structure of this formula, a measured one (COD 1523178) in space group Pm-3m."]}, "run_times": {"this_property": ["Our DFT code, r²SCAN single point with electric field gradients, 2 runs (8 atoms): 13 s (1,386 k-points) and 27 s (3,024 k-points) on 16 vCPUs (AMD EPYC)."]}}